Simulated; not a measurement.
{"formula": "Bi2In4S9", "space_group": "P-3c1", "property": "thermal expansion", "method": {"name": "the quasi-harmonic approximation to first order (Grüneisen's relation), by finite displacements in r²SCAN", "program": "The DFT code for the forces and stresses, with our own scripts for the phonons and their sums", "known_error": "In our test of r²SCAN on 31 insulators without moments, mostly simple and all bonded in three dimensions, the mean coefficient near 300 K was typically 9% from the measured one, and nine in ten were within 20%, while the seven whose axes were compared, all uniaxial, were typically 1 × 10⁻⁶/K off along an axis and 4 at worst, which a crystal that expands more may exceed."}, "notes": ["The phonons are frozen waves at 2 special wavevectors, in supercells of up to 60 atoms, with the crystal pulled and pushed by up to 0.8%.", "The modes and the stiffness are kept as at 0 K, so above 300 K a real crystal's coefficient usually rises further than these do.", "The full quasi-harmonic approximation, which lets the crystal soften as it swells and here, as a simplification, takes each frequency as a straight line in the strain, tends to overshoot in insulators.", "The listed modes are at the volume of 0 K, and their Grüneisen parameters are for pressure from all sides. A single mode's is less sure than a group's, above all at a low frequency.", "Left out are defects, melting and other changes of phase, and any anharmonicity beyond the modes' shift with strain.", "A mean coefficient is over the directions, and at one temperature unless a range is named. The bulk moduli are Reuss's bound. Those at 0 and 300 K are the static lattice's at those temperatures' volumes, so they have only the softening that comes from swelling. The modes are grouped by frequency, and their Grüneisen parameters are weighted by heat capacity. Those, the thermal pressures and any compliances are at the volume of 0 K with zero-point motion, and the mean coefficient is the thermal pressure over three times the modulus there.", "The vibrations are calculated without spin–orbit coupling, which can shift them with such heavy atoms.", "The remaining notes are on the crystal's structure and ground state.", "Without spin–orbit coupling, the gap in r²SCAN of a compound of Pb, Bi or Po can be far wider than the real one, as it is in PbTe and Bi₂Te₃.", "With spin–orbit coupling a gap in r²SCAN is usually too narrow, so it needn't be nearer the real one than the gap without."], "caution": "The crystal's structure or ground state is in some doubt; see the notes after the results.", "values": {"mean_linear_expansion_at_300_K_1e-6_per_K": 10.1, "expansion_by_axis_at_300_K_1e-6_per_K": {"a": 8.5, "b": 8.5, "c": 13.4}, "thermal_pressure_by_axis_at_300_K_MPa_per_K": {"a": 2.2, "b": 2.2, "c": 2.3}, "compliances_at_0_K_per_TPa": {"S11 + S12": 8.1, "S13": -4.2, "S33": 14.0}, "mean_linear_expansion_by_temperature_1e-6_per_K": {"100 K": 6.2, "200 K": 9.2, "300 K": 10.1, "400 K": 10.5, "500 K": 10.6, "700 K": 10.8, "1000 K": 10.9, "1300 K": 10.9}, "mean_linear_expansion_from_300_to_1000_K_1e-6_per_K": 10.7, "fully_quasi_harmonic_expansion_at_300_K_1e-6_per_K": 10.6, "mean_gruneisen_parameter_at_300_K": 1.41, "mean_frequency_by_third_of_the_modes_cm-1": {"lowest": 71, "middle": 162, "highest": 270}, "gruneisen_parameter_by_third_of_the_modes": {"lowest": 1.0, "middle": 1.4, "highest": 1.8}, "part_of_mean_expansion_by_third_of_the_modes_1e-6_per_K": {"lowest": 2.5, "middle": 3.5, "highest": 4.1}, "thermal_pressure_at_300_K_MPa_per_K": 2.3, "zero_point_swelling_percent_of_volume": 0.44, "volume_at_300_K_Å3_per_atom": 24.31, "density_at_300_K_g_per_cm3": 5.31, "static_bulk_modulus_GPa": 76, "bulk_modulus_at_0_K_GPa": 75, "bulk_modulus_at_300_K_GPa": 73, "heat_capacity_at_constant_pressure_at_300_K_J_per_K_mol_atoms": 23.7, "specific_heat_at_300_K_J_per_g_K": 0.304, "calculated_wavevectors": [{"at": "A", "percent_of_zone": 25.0, "modes_as_cm-1_and_gruneisen_parameter": [[19, 0.9], [19, 0.9], [19, 0.9], [19, 0.9], [39, 1.0], [39, 1.0], [45, 2.3], [45, 2.3], [45, 2.3], [45, 2.3], [54, 0.7], [54, 0.7], [62, 0.0], [62, 0.0], [69, 1.5], [69, 1.5], [69, 1.5], [69, 1.5], [75, 0.8], [75, 0.8], [91, 1.6], [91, 1.6], [91, 1.6], [91, 1.6], [111, 1.3], [111, 1.3], [117, 1.1], [117, 1.1], [117, 1.1], [117, 1.1], [128, 0.9], [128, 0.9], [128, 0.9], [128, 0.9], [143, 1.4], [143, 1.4], [144, 1.4], [144, 1.4], [144, 1.4], [144, 1.4], [157, 1.4], [157, 1.4], [157, 1.4], [157, 1.4], [164, 1.3], [164, 1.3], [164, 1.3], [164, 1.3], [172, 1.09], [172, 1.09], [179, 0.73], [179, 0.73], [190, 1.02], [190, 1.02], [192, 2.1], [192, 2.1], [192, 2.1], [192, 2.1], [201, 2.12], [201, 2.12], [201, 2.12], [201, 2.12], [225, 2.07], [225, 2.07], [225, 2.07], [225, 2.07], [250, 1.38], [250, 1.38], [259, 1.89], [259, 1.89], [259, 1.89], [259, 1.89], [280, 2.04], [280, 2.04], [280, 2.04], [280, 2.04], [282, 1.51], [282, 1.51], [289, 1.35], [289, 1.35], [298, 1.86], [298, 1.86], [298, 1.86], [298, 1.86], [304, 1.66], [304, 1.66], [310, 1.78], [310, 1.78], [317, 1.62], [317, 1.62]]}, {"at": "L", "percent_of_zone": 75.0, "modes_as_cm-1_and_gruneisen_parameter": [[42, 1.6], [42, 1.6], [44, 0.5], [44, 0.5], [46, 1.0], [46, 1.0], [51, -0.3], [51, -0.3], [52, 0.9], [52, 0.9], [53, 0.6], [53, 0.6], [60, 0.9], [60, 0.9], [63, 0.7], [63, 0.7], [68, 0.9], [68, 0.9], [77, 1.0], [77, 1.0], [84, 0.8], [84, 0.8], [101, 1.1], [101, 1.1], [107, 1.3], [107, 1.3], [114, 1.4], [114, 1.4], [118, 1.5], [118, 1.5], [127, 1.3], [127, 1.3], [128, 1.0], [128, 1.0], [136, 1.7], [136, 1.7], [137, 1.2], [137, 1.2], [141, 1.3], [141, 1.3], [146, 1.4], [146, 1.4], [155, 1.4], [155, 1.4], [162, 1.2], [162, 1.2], [169, 1.2], [169, 1.2], [174, 2.09], [174, 2.09], [178, 1.25], [178, 1.25], [183, 1.51], [183, 1.51], [187, 1.61], [187, 1.61], [196, 1.68], [196, 1.68], [207, 1.9], [207, 1.9], [217, 2.25], [217, 2.25], [223, 1.89], [223, 1.89], [236, 2.08], [236, 2.08], [239, 1.99], [239, 1.99], [246, 2.05], [246, 2.05], [249, 1.66], [249, 1.66], [264, 1.86], [264, 1.86], [272, 1.95], [272, 1.95], [278, 1.84], [278, 1.84], [285, 1.7], [285, 1.7], [298, 1.89], [298, 1.89], [300, 1.61], [300, 1.61], [309, 1.74], [309, 1.74], [311, 1.59], [311, 1.59], [315, 1.61], [315, 1.61]]}]}, "measured": ["Measured on In4Bi2S9 (P21/m): volume 23.40 Å³/atom (diffraction)."], "structure": {"cell": {"a": 6.765, "c": 18.208}, "sites": [["Bi", "4c", 0, 0, 0.146], ["In", "4d", "1/3", "2/3", 0.0199], ["In", "4d", "1/3", "2/3", 0.3154], ["S", "6f", 0.32, 0, 0.25], ["S", "12g", 0.0343, 0.3829, 0.919]], "relaxed_in": "r²SCAN", "starting_structure": "a calculated one from the Alexandria database"}, "ground_state": {"method": "r²SCAN", "program": "dft", "energy_above_hull_meV_per_atom": 54, "magnetic_order": "none"}, "notes_on_the_results": {"notes": ["As a check, a set that samples the zone more coarsely (one special wavevector, in a supercell of 60 atoms) gives a mean coefficient of 10.5 × 10⁻⁶/K and a mean Grüneisen parameter of 1.47, both at 300 K. Along an axis the two sets' coefficients differ by up to 0.4 × 10⁻⁶/K. Both sets were chosen by the learned potentials PET-OMAD and PET-MAD, which give 12.0 and 9.8 × 10⁻⁶/K for the mean coefficient at 300 K, on structures that the potentials relaxed and DFT didn't.", "In the coarser set of wavevectors, the Grüneisen parameters of the groups of modes differ by up to 0.24, and their mean frequencies by up to 4%.", "Modes with a negative Grüneisen parameter cancel under 1% of what the rest adds to the mean coefficient. In the coarser set that share is 0%.", "In DFT the crystal has no imaginary mode at the wavevectors that were calculated for these numbers, near the volume that zero-point motion gives it. It is stable throughout the zone in the learned potentials PET-OMAD, PET-MAD and PET-OMat, on structures that the potentials relaxed and DFT didn't.", "A separate calculation of its harmonic spectrum, by frozen waves, found no imaginary mode at its own wavevectors.", "The remaining notes are on the crystal's structure and ground state.", "Another structure of this formula, a measured one (COD 2107395) in space group P2_1/m, lies 48 meV per atom below the crystal.", "The ground state's band edges weren't searched for again with spin–orbit coupling, so its gap with that may be too wide."]}, "run_times": {"this_property": ["The learned potential PET-OMAD, relaxation, and quasi-harmonic phonons in supercells (30-atom unit cell): 7.6 min on 4 vCPUs (AMD EPYC).", "The learned potential PET-MAD, relaxation, and quasi-harmonic phonons in supercells (30-atom unit cell): 11 min on 4 vCPUs (AMD EPYC).", "The learned potential PET-OMat, relaxation, and quasi-harmonic phonons in supercells (30-atom unit cell): 7.2 min on 4 vCPUs (AMD EPYC).", "r²SCAN single point, 148 runs: from 5 s (30 atoms, 50 k-points) to 6.4 min (60 atoms, 25 k-points) on 16 vCPUs, summing to 3.9 h.", "Together these used 65 vCPU-hours."]}}